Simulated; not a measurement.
{"formula": "Sr2Eu2P2O", "space_group": "I4/mmm", "property": "band gap", "method": {"name": "HSE06, without phonons or spin–orbit coupling", "program": "our DFT code", "known_error": "In our tests on three rock-salt chalcogenides of divalent europium, HSE06's gap was 1 to 1.5 eV narrower than the measured one, and we have no test on its other compounds."}, "notes": ["The least direct gap is taken within one spin.", "With divalent europium this gap depends on the code: VASP's is usually about 0.3 eV narrower than our DFT code's.", "HSE06 with spin–orbit coupling isn't set up here for magnets.", "Coordinates of k are in the reciprocal axes of the conventional cell.", "The remaining notes are on the crystal's structure and ground state.", "r²SCAN can make the volume of a compound of divalent Eu 5% too small."], "caution": "The crystal's structure or ground state is in some doubt; see the notes after the results.", "structure": {"cell": {"a": 4.711, "c": 15.777}, "sites": [["Sr", "4e", 0, 0, 0.1745], ["Eu", "4c", 0, 0.5, 0], ["P", "4e", 0, 0, 0.3682], ["O", "2a", 0, 0, 0]], "relaxed_in": "r²SCAN+rVV10", "starting_structure": "a guess, made by putting other elements into another crystal's structure, and relaxing or resizing it with learned potentials"}, "values": {"band_gap_eV": 0.44, "gap_type": "indirect", "valence_top_at": "Γ", "conduction_bottom_at": "zone-boundary point k = (0, 0, 1)", "least_direct_gap_eV": 0.52, "least_direct_gap_at": "zone-boundary point k = (0, 0, 1)", "band_gap_with_spin_orbit_eV": null}, "ground_state": {"method": "r²SCAN+rVV10", "program": "our DFT code", "energy_above_hull_meV_per_atom": 0, "band_gap_eV": 0.0, "magnetic_order": "ferromagnetic", "kind_of_order_is_decided_in_this_method": false}, "notes_on_the_results": {"notes": ["Both edges belong to the majority spin.", "The remaining notes are on the crystal's structure and ground state.", "The magnetic order is undecided, since the lowest states are too close to rank with confidence.", "r²SCAN puts europium's filled 4f states too high, which often closes a gap, and then makes its magnetic order unreliable. In that functional the crystal's electrons nearly fill whole bands, so the real one may well be a semiconductor.", "r²SCAN+rVV10 can choose the wrong magnetic order in a metal."]}, "run_times": {"this_property": ["Our DFT code, HSE06 single point with band energies, 3 runs (7 atoms, 147 k-points, spin-polarised): from 47 s to 73 s (both of those: bands at 6 k-points) on 16 vCPUs (Intel Xeon), summing to 3.1 min.", "Our DFT code, PBEsol+U single point, 2 runs (7 atoms, 3×3×3 k-mesh, spin-polarised): 6 to 7 s each on 4 vCPUs (Intel Xeon).", "Our DFT code, PBEsol+U search for the lowest filling of the orbitals (7 atoms, 3×3×3 k-mesh, spin-polarised, light settings): 14 s on 4 vCPUs (Intel Xeon).", "Together these used 52 vCPU-minutes."]}}